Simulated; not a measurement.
{"formula": "YAgSe2", "space_group": "P2_12_12_1", "property": "point defect", "of": {"defect": "Y on Ag's site"}, "method": {"name": "HSE06 supercell at one k-point, with the atoms held where r²SCAN left them after a search in PBEsol, and corrected for its size", "program": "VASP 6.6.1, with our DFT code for the band gap and the permittivities, and pydefect 0.10.1 for the correction"}, "notes": ["Charges from +2 to 0 were calculated, in a supercell of 64 atoms whose images lie 10.9 Å apart. There, at one mean-value k-point, away from Γ, VASP relaxed 13 defect structures with PBEsol, and then, with r²SCAN, the best at each charge that the defect held. A relaxation stops, often at its first step in the second functional, once it is predicted to gain under 4 meV more in the first or 8 meV in the second, and that gain is counted. One that runs out of steps may have up to 50 meV left. The size correction (after Kumagai and Oba) uses a static permittivity of 14.6 to 17.3 by axis.", "Only the nearest neighbours are listed, so longer bonds may be left out.", "The remaining notes are on the crystal's structure and ground state.", "A real form can lie above another if it is made at high pressure or temperature. DFT can also misrank two forms, as r²SCAN puts rutile above anatase, and hcp Co above bcc.", "r²SCAN puts Cu's and Ag's filled d levels too high, so such a compound's gap is typically 0.6 to 1.1 eV too narrow, and can close."], "caution": "Some of these results are doubtful; see the notes after them.", "values": {"host_band_gap_eV": 2.06, "stable_charges": [2, 1, 0], "further_charges_may_be_stable": true, "transition_levels": [{"charges": "+2/+1", "above_valence_band_eV": 1.68, "below_conduction_band_eV": 0.38}, {"charges": "+1/0", "above_valence_band_eV": 2.0, "below_conduction_band_eV": 0.06}]}, "structure": {"cell": {"a": 4.243, "b": 6.821, "c": 13.787}, "sites": [["Ag", "4a", 0.005, 0.2051, 0.3743], ["Y", "4a", 0.2302, 0.7055, 0.3725], ["Se", "4a", 0.2305, 0.5905, 0.7262], ["Se", "4a", 0.2349, 0.991, 0.5258]], "relaxed_in": "r²SCAN", "starting_structure": "a calculated one from the Materials Project"}, "ground_state": {"method": "r²SCAN", "program": "our DFT code", "energy_above_hull_meV_per_atom": 10, "magnetic_order": "none"}, "notes_on_the_results": {"notes": ["VASP then ran HSE06 on four of the defect's structures and on the perfect cell, with the atoms held. Those are the states that were stable in r²SCAN or might become so, and the hybrid hasn't tested any other charge. The valence-band top is the perfect cell's highest level, moved by r²SCAN's step from its k-point to the true top, and the gap of 2.1 eV is HSE06's by our DFT code.", "As the Fermi level rises through the gap, the defect's charge goes from +2 to +1, then 0. (+2/+1) lies 1.68 eV above the valence-band top and 0.38 eV below the conduction-band bottom. (+1/0) lies 2.00 eV above the valence-band top and 0.06 eV below the conduction-band bottom. No negative state was found to be stable in the gap.", "Counting from the valence-band top, the study from r²SCAN's energies, in the same gap, has (+2/+1) at 1.59 eV; (+1/0) unsettled at 1.91 eV. That study's energy at a charge of +1 isn't plain r²SCAN's, whose self-interaction tends to spread a carrier. The trapped electron's energy is taken from its orbital, as calculated in the same structure without that carrier. Not all of that study's levels are settled.", "At a charge of +2, it has 6 Se at 2.72 to 3.22 Å, where Ag had 4 Se at 2.71 to 2.74 Å, and lies 1.0 Å off the site. At a charge of +1, with one unpaired electron and 62% of the atoms' spin on two Y, it has 6 Se at 2.77 to 3.11 Å, where Ag had 4 Se at 2.71 to 2.74 Å, and lies 1.0 Å off the site. At a charge of 0, it has 6 Se at 2.78 to 3.10 Å, where Ag had 4 Se at 2.71 to 2.74 Å, and lies 1.0 Å off the site.", "With self-interaction taken out, the study in r²SCAN traps an electron 0.47 eV from the conduction-band bottom, at a charge of +1. Methods can differ by half an eV or more on such a carrier, even on one structure.", "No run was made at a negative charge, since the search stops where PBEsol shows no level of the defect's own for more electrons, so such a state isn't ruled out.", "The remaining notes are on the crystal's structure and ground state.", "The crystal lies 10 meV per atom above another structure of this formula, one built by analogy with a form of YAgTe₂, in space group P-42_1m."], "on_the_method": {"known_error": "This sort of defect wasn't checked systematically, but donors' levels deeper than 0.1 eV were 0.3 eV from measured ones on average, and anion vacancies' 0.5 eV."}}, "run_times": {"this_property": ["Our DFT code, r²SCAN single point (16 atoms, 24 k-points): 18 s on 4 vCPUs (AMD EPYC).", "Our DFT code, HSE06 single point with band energies (16 atoms, 24 k-points, bands at 2 k-points): 3.4 min on 16 vCPUs (AMD EPYC).", "Our DFT code, r²SCAN single point with band energies (16 atoms, 64 k-points, bands at 4 k-points): 32 s on 4 vCPUs (AMD EPYC).", "Our DFT code, r²SCAN DFPT Γ-point phonons, permittivity and Born charges with their ground state (16 atoms, 48 k-points, further k-points of its own for the field's response): 3.0 min on 16 vCPUs (AMD EPYC).", "pydefect, finite-size charge corrections, 17 runs: 2 to 5 s each on 4 vCPUs (AMD EPYC), summing to 43 s.", "Its runs, timed or not, include those on the perfect crystal, and the semilocal search for the defect's structures."]}}